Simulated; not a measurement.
{"formula": "RbH2Cl", "space_group": "Pmmn", "property": "refractive index and optical absorption", "method": {"name": "r²SCAN+rVV10 by independent particles, moved to HSE06's gap, without excitons, local fields, phonons or spin–orbit coupling", "program": "dft", "known_error": "In our tests on 54 crystals with direct gaps over 1.2 eV, it missed the refractive index measured below the gap by 3% on average, while Abbe numbers were about a quarter too high, and absorption near the edge was often only half the measured."}, "notes": ["The onsets rest on HSE06's gap, which is too narrow in such halides, and leave out excitons, which lower a real edge and so take back part of that error. In our tests on five, that gap lay from 1.5 eV under the measured edge of absorption to 0.3 above it.", "Coordinates of k are in the reciprocal axes of the conventional cell.", "The remaining notes are on the crystal's structure and ground state.", "The gap in r²SCAN+rVV10 is typically 20 to 30% too narrow, by our tests."], "caution": "The crystal's structure or ground state is in some doubt; see the notes after the results.", "values": {"refractive_index_at_long_wavelengths": 1.51, "electronic_permittivity": 2.29, "refractive_index_at_589_nm": 1.53, "refractive_index_at_589_nm_by_polarisation": {"along a": 1.52, "along b": 1.55, "along c": 1.52}, "birefringence_at_long_wavelengths": 0.034, "birefringence_at_589_nm": 0.035, "abbe_number": 50, "onset_of_direct_absorption_at_1_per_μm_eV": 6.92, "onset_above_band_gap_eV": 0.08, "onset_of_direct_absorption_at_10_per_μm_eV": 7.08, "direct_absorption_at_589_nm_per_μm": 0, "efficiency_of_an_ideal_solar_cell_0.5_μm_thick_by_direct_absorption_percent": 0.0}, "structure": {"origin_choice": 2, "cell": {"a": 4.568, "b": 4.628, "c": 8.141}, "sites": [["Rb", "2a", 0.25, 0.25, 0.202], ["H", "4e", 0.25, 0.6694, 0.5295], ["Cl", "2a", 0.25, 0.25, 0.8051]], "relaxed_in": "r²SCAN+rVV10", "starting_structure": "a calculated one from the Open Quantum Materials Database"}, "ground_state": {"method": "r²SCAN+rVV10", "program": "dft", "energy_above_hull_meV_per_atom": 31, "magnetic_order": "none"}, "notes_on_the_results": {"notes": ["Every transition is moved up by 0.76 eV, which makes the least direct gap 6.90 eV, as in HSE06. The band gap in HSE06 is 6.84 eV, and without phonons nothing is absorbed between the two.", "The transition across r²SCAN+rVV10's least direct gap, at the zone-boundary point k = (0, 0, 0.5), is allowed: its Kane energy 2|p|²/m is 3.77 eV, as a mean over polarisations (7.7 along a, 0.00 along b and 3.6 along c). That is summed over the 2 transitions within about 0.03 eV of the lowest. Another strong transition lies only 0.06 eV higher, and isn't counted.", "The polarisations' onsets lie close together: their spread, from where one reaches 1 per μm to where all do, is 0.01 eV.", "Up to 14 eV, the mean ε₂, smoothed by 0.1 eV, has peaks of 2.3 at 7.9 eV, 2.0 at 8.7 eV and 3.4 at 12.0 eV.", "The remaining notes are on the crystal's structure and ground state.", "The crystal's strongest bonds, judged by their lengths, formed layers before its relaxation, and now form a three-dimensional network."]}, "run_times": {"this_property": ["HSE06 single point with band energies (8 atoms, 32 k-points, bands at 3 k-points): 4 s on 16 vCPUs (AMD EPYC).", "r²SCAN+rVV10 single point with independent-particle optics (8 atoms, 100 k-points, 50-point k-mesh for the optics, 54 bands, k·p interpolation between the k-points): 42 s on 4 vCPUs (Intel Xeon).", "r²SCAN+rVV10 single point with independent-particle optics (8 atoms, 100 k-points, 1 k-point for the optics, 22 empty bands): 16 s on 4 vCPUs (Intel Xeon).", "Together these used 4.9 vCPU-minutes."]}}